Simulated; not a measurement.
{"formula": "TaIr3", "space_group": "Pm-3m", "property": "electron–phonon coupling and superconductivity", "method": {"name": "Harmonic phonons and their coupling to the electrons by linear response in r²SCAN, without spin–orbit coupling, and then the isotropic Eliashberg equations, with an assumed μ* of 0.13, the conventional value (arXiv:cond-mat/9604124), which we take at the phonons' root mean square energy", "program": "dft", "known_error": "In our tests on 39 superconductors it gave 0.3 to 5.5 times the measured transition temperature, and typically 1.3 times, on 20 its λ was typically 1.5 times the value inferred from experiment, and a few metals that hardly superconduct, or don't, got transitions of up to 12 K."}, "notes": ["The mesh of phonons stands for a supercell 12 Å wide. The electrons' smearing of 0.4 eV, with which the phonons were calculated, can hide a weak charge-density wave. For the sums over the Fermi surface, the phonons and their coupling were interpolated onto a much denser mesh.", "Spin–orbit coupling is left out, which may matter with Ta and Ir.", "A transition temperature of zero means that none was found down to 0.1 K."], "caution": "Some of these results are doubtful; see the notes after them.", "values": {"electron_phonon_coupling_lambda": 0.21, "lambda_by_the_element_that_moves": {"Ta": 0.04, "Ir": 0.16}, "three_lowest_branches_share_of_lambda_percent": 18, "most_strongly_coupled_share_of_the_zone_that_gives_half_of_lambda_percent": 41, "superconducting_temperature_K": 0.0, "superconducting_temperature_at_other_mu_star_K": {"0.10": 0, "0.16": 0}, "superconducting_temperature_anisotropic_K": 0.0, "sommerfeld_coefficient_with_phonon_enhancement_mJ_per_K2_per_mol_of_formula_units": 3.0, "states_of_both_spins_at_fermi_level_per_eV_per_atom": 0.27, "plasma_energy_eV": 5.4, "root_mean_square_fermi_speed_1e6_m_per_s": 0.78, "coupling_weighted_logarithmic_mean_phonon_energy_meV": 19, "coupling_weighted_root_mean_square_phonon_energy_meV": 19, "lambda_times_mean_square_phonon_energy_meV2": 77, "phonon_energy_below_which_half_of_lambda_lies_meV": 20, "highest_phonon_energy_meV": 27}, "structure": {"cell": {"a": 3.898}, "sites": [["Ta", "1a", 0, 0, 0], ["Ir", "3c", 0, 0.5, 0.5]], "relaxed_in": "r²SCAN", "starting_structure": "a measured one from the Crystallography Open Database"}, "ground_state": {"method": "r²SCAN", "program": "dft", "energy_above_hull_meV_per_atom": 0, "magnetic_order": "none"}, "notes_on_the_results": {"notes": ["With an eighth of the points on the mesh for the Fermi surface, λ comes out within 1%. The full mesh's density of states is within 3% of the converged one. The phonons' own mesh wasn't refined. The phonons were calculated directly at none of the wavevectors that would double the primitive cell, so an instability there could be missed."]}, "run_times": {"this_property": ["r²SCAN single point (4 atoms, 128 k-points): 3 s on 4 vCPUs (Intel Xeon 6975P-C).", "r²SCAN relaxation, 2 runs (4 atoms, 2 steps): 4 s (686 k-points) and 11 s (3,456 k-points) on 4 vCPUs (Intel Xeon 6975P-C).", "r²SCAN DFPT electron–phonon coupling with its ground state, Boltzmann resistivity and Eliashberg equations (4 atoms, 9×9×9 k-mesh, 3×3×3 q-mesh, 26×26×26 fine k- and q-mesh): 4.0 min on 16 vCPUs (Intel Xeon).", "Together these used 65 vCPU-minutes."]}}